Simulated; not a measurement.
{"formula": "WSi2", "space_group": "P6_222", "property": "surface energy and band edges", "of": {"face": "(1 0 -1 1)", "terminations": ["half a plane of Si, with Si at 0.59 Å beneath it as cut", "half a plane of Si, with Si at 0.59 Å beneath it as cut"]}, "method": {"name": "r²SCAN on a slab, with HSE06 for the band edges that are marked so", "program": "dft", "known_error": "In our tests on ten faces, ionisation energies were on average 0.4 eV off in HSE06 and 0.8 in r²SCAN, and up to 1.1 and 1.7 too low (MgO), and seven faces' affinities 0.3 and 0.4 eV off on average, and up to 0.9 and 1.2; the surface energy is untested."}, "notes": ["The band edges given are the crystal's own.", "Broken Si–Si bonds may be left dangling, and a face that rebonds can have a far lower energy and other band edges.", "The surface stress is rough: in our test on one face of a metal, it went from 0.8 to 1.9 N/m with the mesh and the thickness.", "The cut leaves half of one plane on each side, and a face that ends in a whole plane can have very different values.", "The cut breaks 31.2 W–Si (2.58 to 2.67 Å), 19.8 Si–Si (2.56 to 2.67 Å) and 5.7 W–W (3.18 Å) bonds per nm², for the two new faces together.", "The slab's two sides end in the same planes, but their atoms may lie differently, so its energy and stress are their means, and any pair of numbers has one for each.", "The slab is bare and stoichiometric. A learned potential (PET-OMat) chose its cut and starting positions, from which r²SCAN relaxed it, with its middle held. A reconstruction may have been missed.", "The values leave out spin–orbit coupling.", "The remaining notes are on the crystal's structure and ground state.", "A real form can lie above another if it is made at high pressure or temperature. DFT can also misrank two forms, as r²SCAN puts rutile above anatase, and hcp Co above bcc.", "In an intermetallic compound, boride, carbide or silicide of a transition metal, the gap in r²SCAN can be too wide as well as too narrow."], "caution": "Some of these results are doubtful; see the notes after them.", "structure": {"cell": {"a": 4.58, "c": 6.609}, "sites": [["W", "3c", 0.5, 0, 0], ["Si", "6i", 0.1636, 0.3272, 0]], "relaxed_in": "r²SCAN", "starting_structure": "a calculated one from the Materials Project", "slab": {"atoms": 108, "thickness_A": 20.4, "surface_cell": {"a": 8.04, "b": 9.16, "gamma": 106.5}}}, "values": {"mean_surface_energy_J_per_m2": 1.98, "ionisation_energy_eV": [4.52, 4.53], "electron_affinity_eV": [4.4, 4.41], "ionisation_energy_hse06_eV": [4.63, 4.65], "electron_affinity_hse06_eV": [4.2, 4.22], "work_function_eV": [4.85, 4.86], "mean_tensile_surface_stress_averaged_over_directions_N_per_m": 2.8, "outer_atoms_move_out_from_slab_middle_A": [{"Si": -0.04}, {"Si": -0.05}]}, "measured": ["Measured on WSi2 (I4/mmm): work function 4.62 eV."], "ground_state": {"method": "r²SCAN", "program": "dft", "energy_above_hull_meV_per_atom": 72, "magnetic_order": "none"}, "notes_on_the_results": {"notes": ["The slab has no gap, because its faces have states of their own or charge passes between them. Moments or a larger reconstruction could open a gap and lower the energy.", "In the slab's middle the Fermi level lies 0.3 eV under the crystal's gap. In a thick crystal, charge would pass between the face and the inside and bend the bands, so the ionisation energy and the affinity may be too low by about as much.", "HSE06 was run on a mesh that is coarse for a slab with no gap, so its band edges are less sure.", "Another cut of this face gives 2.0 J/m², as the mean of its two sides.", "Another cut of this face gives 2.04 J/m².", "The remaining notes are on the crystal's structure and ground state.", "The crystal lies 72 meV per atom above another structure of this formula, a measured one (COD 1532195) in space group I4/mmm."]}, "run_times": {"this_property": ["The learned potential PET-OMat, first guess at the structure, which DFT may not use (9 atoms): 9 s on 4 vCPUs (AMD EPYC).", "The learned potential PET-OMat, screening and relaxations of candidate slabs, 3 runs (at most 128 atoms): from 36 s (1 face) to 4.1 min (14 faces) on 16 vCPUs, summing to 5.6 min.", "r²SCAN relaxation in a fixed cell, 21 runs (cell with vacuum): from 7 s (18 atoms, 25 k-points, 5 steps) to 3.9 min (72 atoms, 20 k-points, 6 steps) on 16 vCPUs, summing to 27 min.", "r²SCAN single point, 28 runs: from 12 s (27 atoms, 20 k-points, cell with vacuum) to 4.8 min (108 atoms, 42 k-points, cell with vacuum) on 16 vCPUs, summing to 42 min.", "r²SCAN single point, 9 runs: from 11 s (18 atoms, 25 k-points, cell with vacuum) to 5.5 min (18 atoms, 840 k-points) on 4 vCPUs, summing to 9.3 min.", "HSE06 single point with band energies (9 atoms, 144 k-points, bands at 3 k-points): 25 s on 16 vCPUs (AMD EPYC).", "r²SCAN single point with band energies, 2 runs (9 atoms, bands at 1 k-point): 6 s (144 k-points) and 8 s (245 k-points) on 4 vCPUs (AMD EPYC).", "HSE06 single point, 7 runs (cell with vacuum): from 75 s (18 atoms, 25 k-points) to 2.0 h (72 atoms, 9 k-points) on 16 vCPUs, summing to 3.1 h.", "Together these used 70 vCPU-hours.", "These runs were for 7 cuts of its faces together."]}}